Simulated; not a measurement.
{"formula": "SrCe3Ti4O12", "space_group": "Pm", "property": "magnetic ground state among collinear orders", "method": {"name": "r²SCAN+U (U = 1 eV on Ce and 1.4 eV on Ti)", "program": "dft", "known_error": "On oxides and halides of Ce and uranium we have tested it on only two measured magnets, which are too few to give its error."}, "notes": ["The moments are spins alone, and a site's is that within a sphere whose radius is about 0.4 of its atom's shortest bond.", "A label such as Ce1 counts that element's sites, in the structure's order.", "The electrons with a U may settle in several states, and this is the lowest that a search found in this cell. The moment on Ce is the spin alone, without the orbital moment, which opposes the spin and is usually larger.", "In our tests on oxides, the gap in r²SCAN with a U missed measured ones by 0.5 eV on average, and was about as often too wide as too narrow."], "caution": "Some of these results are doubtful; see the notes after them.", "structure": {"cell": {"a": 5.59, "b": 7.844, "c": 5.607, "beta": 90.26}, "sites": [["Sr", "1a", -0.0005, 0, -0.001], ["Ce", "1a", 0.4828, 0, 0.5008], ["Ce", "1b", 0.5018, 0.5, 0.4184], ["Ce", "1b", 0.9879, 0.5, 0.9161], ["Ti", "2c", 0.4931, 0.2471, 0.9619], ["Ti", "2c", 0.9941, 0.2488, 0.4617], ["O", "1a", 0.5547, 0, 0.9513], ["O", "1a", 0.9112, 0, 0.4583], ["O", "1b", 0.0699, 0.5, 0.4712], ["O", "1b", 0.414, 0.5, 0.9808], ["O", "2c", 0.2151, 0.2179, 0.7538], ["O", "2c", 0.2925, 0.2152, 0.2597], ["O", "2c", 0.7036, 0.2926, 0.6738], ["O", "2c", 0.7769, 0.2949, 0.1663]], "relaxed_in": "r²SCAN+U (U = 1 eV on Ce and 1.4 eV on Ti)", "starting_structure": "a guess, made by putting other elements into another crystal's structure, and relaxing or resizing it with learned potentials"}, "values": {"magnetic_order": "ferromagnetic", "kind_of_order_is_decided_in_this_method": false, "net_moment_μB_per_formula_unit": 6.0, "magnetisation_T": 0.28, "site_moments_μB": {"Ce1": 0.99, "Ce2": 0.96, "Ce3": 0.97, "Ti1": 0.38, "Ti2": 0.64, "O1": -0.03}, "list_of_orders": [{"order": "parallel spins", "energy_meV_per_magnetic_atom": 0}, {"order": "spins opposed in none of the Ti1–Ti2 pairs at 3.96 Å, all of the Ce2–Ce3 pairs at 3.89 Å, none of the Ce1–Ce2 pairs at 3.95 Å and all of the Ce3–Ti2 pairs at 3.22 Å", "energy_meV_per_magnetic_atom": 1.0}, {"order": "spins opposed in none of the Ti1–Ti2 pairs at 3.96 Å, all of the Ce2–Ce3 pairs at 3.89 Å, all of the Ce1–Ce2 pairs at 3.95 Å and none of the Ce3–Ti2 pairs at 3.22 Å", "energy_meV_per_magnetic_atom": 1.7}, {"order": "Ce opposed to Ti (spins opposed in none of the Ti1–Ti2 pairs at 3.96 Å, none of the Ce2–Ce3 pairs at 3.89 Å, none of the Ce1–Ce2 pairs at 3.95 Å and all of the Ce3–Ti2 pairs at 3.22 Å)", "energy_meV_per_magnetic_atom": 6.3}]}, "ground_state": {"method": "r²SCAN+U", "program": "dft", "energy_above_hull_meV_per_atom": 7}, "notes_on_the_results": {"notes": ["By their coarse meshes of k-points, the list's energies can be several meV off.", "The magnetic order is undecided, since the lowest states are too close to rank with confidence. One of them has a net moment of 4.0 μB per formula unit, and the values are for another. The pairs of Ti spins that O bridges at over 140° are Ti–O–Ti at 3.88 to 3.97 Å (153 to 160°).", "This is the lowest state found from 47 collinear starts. The list's distances and energies, per Ce or Ti atom, are from rougher runs with fewer k-points, on the structure relaxed from parallel spins. With the full k-points, and relaxed only where that promised a gain, the best other state lies 0.9 meV per Ce or Ti atom higher. The list leaves out further states, from +3.0 up."]}}